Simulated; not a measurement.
{"material": "amorphous SiO₂/largely crystalline HfO₂ with an oxide layer of Sn, at 10.9×10¹⁴ cations/cm²", "family": "thinner and thicker dipole layers between amorphous silica and largely crystalline hafnia", "design": {"dopant": "Sn", "codopant": null, "share": 50, "cations": 12}, "added_cations_1e14_per_cm2": {"Sn": 10.88}, "method": "Learned potentials made this structure. NEP89 quenched the two films, and PET-MAD relaxed them, and then, with every mass set to 25 u, melted the middle of the stack at 5000 K, held it at 3200 K for 4.5 ps, cooled it to 1400 K in 9 ps and then to 100 K, and relaxed it. r²SCAN at 500 eV (PAW, Γ point, dipole correction) then relaxed it for up to 12 steps, towards 0.12 eV/Å. Atoms tagged 0 stayed where the potentials put them, and those tagged 2 moved as one body. The undoped stacks' and crystalline oxides' values were calculated beforehand in the DFT code, with the same PAW files. A threshold shift is the vacuum step of a blank, which is the same stack with a layer of HfO₂, less this stack's. The blank's layer has as many cations as this one. What HSE06 adds to the blank is taken from a blank with eight. No cell was tested for whether bonds still join the silica to the hafnia.", "check_against_measurements": "At this dose the method failed its check. With La, Al and Y, mean shifts from the blank were 0.37 V off, where predicting no shift gives 0.29, though the three came out in the measured order. From the stack with no layer, which wasn't the check's zero, they were 0.20 V off. The measured values were interpolated or scaled from other doses, and the other elements and quantities are unchecked at this one. No measured shift was compared for Sn.", "limits": "There is no silicon channel, gate metal or fixed charge, and the layer was put at the interface by hand. The potentials have no explicit long-range electrostatics. PET-MAD's energies favour large dipoles more than r²SCAN's do, so it probably exaggerates differences between layers. The slab's free faces can set its gap. The melt's height is fixed by an assumed volume for each oxide, which the added thickness mostly repeats.", "note": "This is one small glass. Its step scatters from glass to glass by 0.6 to 1.2 V, depending on the layer, so only the mean of many is a prediction. A state's shares are as the DFT code divides it among the atoms, and another division would give other shares.", "zero_of_the_shifts": "The blank only adds HfO₂ to HfO₂, which should shift nothing, yet its vacuum step lies 0.41 ± 0.05 V from that of the stack with no layer, for an unknown cause. So the zero of these shifts is unsure by about that much, and those from the blank were mostly more negative than the measured ones.", "threshold_shift_of_all_cells_V": {"mean": 0.073, "standard_error": 0.07, "cells": 122, "mean_from_the_stack_with_no_layer": 0.473}, "r2SCAN": {"vacuum_step_hafnia_less_silica_eV": -2.068, "slab_gap_eV": 2.427, "highest_filled_state_shares": {"O": 0.96, "Si": 0.0, "Hf": 0.02, "Sn": 0.02}, "lowest_empty_state_shares": {"O": 0.59, "Si": 0.01, "Hf": 0.04, "Sn": 0.36}, "threshold_shift_V": 0.729, "largest_force_left_eV_per_angstrom": 0.192, "dopants": {"Sn": {"effective_coordination_number": 4.85, "oxygen_bond_angstrom": 2.026, "share_of_its_oxygens_on_Si": 0.14, "share_of_its_oxygens_on_Hf": 0.69}}, "Si_O_Si_bridges": 43, "oxygens_on_one_Si": 10, "O_O_bonds": 0}, "structure_from_the_learned_potentials": {"cell_angstrom": [10.5, 10.5, 31.0], "elements": "O O O O O O O O O O Si O O Si O Si O Si Si Si O O Si O Si Si O O O O O O O O O Si Si Si Si O O O O Si Si Si Si O O O O O O Si O Si Si Si O Si Si O O O Si O O O O O O O Hf O O Hf O O O Hf Hf O Hf O Hf Hf Hf Hf O Hf O O Hf O O O Hf Hf Hf O O O O O O O O O O O O Hf Hf O Hf Hf O O O Hf O O Hf O O O O O Hf O O O O O O Hf O O Hf O O O O Hf O O Sn O O O Sn Sn O Sn Sn O O Sn Sn O O O Sn O O O O O O O Sn O Sn O O O O Sn O Sn", "tags": "000000101001100110010111001110000001011111110011010100101011101010111111111211222211112211212122112222211112221211221211111121212122122122112222111111111111111111111111111111111111", "positions_angstrom": [[5.554, 1.892, 6.314], [6.562, 4.452, 5.806], [10.26, 9.547, 7.751], [0.335, 1.472, 8.87], [4.855, 10.169, 7.678], [3.696, 0.195, 5.338], [8.929, 10.037, 9.82], [0.95, 10.071, 5.425], [6.261, 1.885, 13.661], [6.982, 8.707, 7.779], [5.445, 3.518, 6.608], [6.321, 10.12, 12.322], [7.439, 1.817, 11.301], [2.313, 3.588, 6.242], [0.058, 5.784, 8.017], [3.402, 7.346, 9.684], [0.944, 3.821, 12.974], [0.138, 5.9, 6.402], [1.889, 1.726, 8.474], [6.222, 8.857, 11.302], [4.656, 7.613, 8.584], [1.981, 6.961, 9.039], [0.88, 5.059, 14.017], [8.028, 3.782, 9.696], [2.177, 0.62, 5.798], [10.296, 10.442, 9.08], [5.279, 5.014, 12.623], [0.177, 6.078, 16.814], [8.035, 4.183, 12.381], [8.821, 9.131, 5.721], [3.919, 3.954, 6.15], [5.776, 3.847, 8.198], [0.394, 7.495, 6.053], [2.238, 0.575, 7.406], [6.264, 9.827, 5.538], [6.184, 1.254, 12.155], [7.304, 8.705, 6.166], [3.248, 1.673, 11.044], [0.541, 6.316, 9.451], [2.668, 0.4, 11.838], [9.963, 2.85, 11.136], [6.298, 5.593, 10.211], [3.113, 8.607, 10.655], [0.831, 3.7, 11.355], [7.601, 5.665, 6.248], [6.919, 4.729, 9.002], [7.448, 1.898, 14.798], [4.79, 1.83, 11.518], [7.612, 5.646, 7.871], [3.817, 6.081, 10.624], [9.173, 5.46, 5.802], [3.12, 7.145, 19.99], [2.057, 3.175, 7.789], [10.387, 9.056, 6.209], [0.904, 9.85, 10.149], [5.102, 0.3, 6.194], [5.255, 6.029, 11.364], [5.566, 8.991, 8.544], [0.73, 5.096, 10.523], [1.958, 9.526, 11.346], [8.35, 3.162, 11.17], [7.103, 7.134, 5.711], [5.498, 7.553, 11.956], [1.957, 2.213, 5.376], [8.984, 8.587, 10.616], [1.336, 4.87, 5.892], [5.555, 9.594, 10.025], [7.458, 8.094, 10.569], [2.249, 2.965, 11.104], [9.984, 7.419, 10.041], [3.125, 1.412, 9.464], [6.091, 8.814, 16.816], [3.106, 5.691, 21.555], [10.106, 2.321, 20.1], [10.005, 7.417, 20.154], [1.35, 7.304, 24.13], [3.404, 6.048, 17.119], [8.308, 6.984, 21.998], [8.349, 5.939, 25.606], [10.1, 4.64, 25.235], [4.852, 2.055, 24.133], [4.852, 5.936, 25.602], [10.153, 5.807, 21.477], [8.341, 1.733, 21.991], [1.518, 3.153, 20.231], [6.778, 0.008, 17.702], [6.598, 9.888, 25.232], [6.602, 4.643, 25.233], [8.844, 1.668, 13.991], [6.645, 0.433, 21.535], [6.598, 8.416, 23.84], [8.579, 4.573, 21.178], [1.349, 2.054, 24.134], [1.391, 7.092, 21.915], [1.348, 8.744, 25.655], [8.347, 0.686, 25.609], [1.331, 8.492, 20.261], [10.106, 0.664, 21.482], [10.097, 9.89, 25.233], [3.1, 3.165, 23.848], [10.1, 3.166, 23.847], [8.346, 8.745, 25.652], [4.853, 3.496, 25.659], [8.486, 4.016, 18.151], [8.441, 9.801, 21.375], [6.537, 7.098, 20.006], [4.819, 1.762, 22.101], [4.846, 0.686, 25.605], [10.1, 8.415, 23.843], [3.099, 8.417, 23.843], [1.33, 4.528, 21.801], [8.349, 7.304, 24.128], [10.201, 8.103, 13.632], [8.12, 5.919, 14.814], [4.848, 7.304, 24.128], [3.101, 4.64, 25.235], [1.411, 1.833, 21.917], [1.35, 5.935, 25.603], [4.854, 4.577, 21.985], [6.671, 5.657, 21.496], [1.228, 7.999, 18.232], [5.172, 1.064, 18.099], [9.998, 8.145, 16.967], [0.294, 10.123, 16.769], [8.35, 3.497, 25.659], [6.383, 9.613, 19.753], [10.097, 5.887, 23.647], [1.311, 8.854, 12.659], [8.35, 2.053, 24.134], [1.571, 1.886, 18.4], [1.349, 3.493, 25.662], [3.092, 0.638, 23.648], [8.281, 1.183, 18.658], [3.1, 5.889, 23.648], [10.095, 0.637, 23.649], [3.13, 0.403, 21.627], [4.849, 8.744, 25.656], [6.597, 0.638, 23.648], [8.106, 3.054, 19.76], [4.835, 9.763, 21.772], [1.346, 0.685, 25.607], [6.601, 5.888, 23.645], [6.602, 3.166, 23.845], [3.098, 9.891, 25.233], [6.386, 4.337, 19.937], [3.327, 1.832, 20.118], [4.839, 8.32, 20.324], [1.359, 0.859, 14.246], [2.364, 5.448, 14.472], [6.426, 1.877, 20.201], [0.03, 2.109, 14.865], [1.733, 6.056, 18.101], [7.372, 3.494, 15.308], [8.178, 8.329, 20.024], [3.623, 6.735, 15.275], [1.406, 9.8, 21.819], [0.736, 4.965, 19.414], [6.815, 4.784, 13.832], [4.879, 3.153, 20.549], [9.913, 2.349, 16.69], [3.255, 0.175, 16.475], [8.297, 6.683, 17.254], [3.262, 0.763, 18.292], [10.46, 4.182, 15.102], [7.238, 0.865, 15.979], [8.593, 9.088, 18.192], [0.177, 10.216, 19.717], [0.875, 8.178, 15.321], [3.161, 9.72, 19.722], [4.836, 7.041, 21.959], [2.009, 9.805, 15.319], [3.499, 8.567, 14.701], [10.217, 0.981, 18.123], [0.028, 6.226, 13.344], [3.265, 4.327, 19.957], [8.818, 8.446, 15.211], [5.588, 6.291, 15.056], [7.104, 7.47, 15.846], [9.163, 8.86, 12.18], [9.018, 4.865, 16.502]]}, "structure_after_r2SCAN": {"cell_angstrom": [10.5, 10.5, 31.0], "elements": "O O O O O O O O O O Si O O Si O Si O Si Si Si O O Si O Si Si O O O O O O O O O Si Si Si Si O O O O Si Si Si Si O O O O O O Si O Si Si Si O Si Si O O O Si O O O O O O O Hf O O Hf O O O Hf Hf O Hf O Hf Hf Hf Hf O Hf O O Hf O O O Hf Hf Hf O O O O O O O O O O O O Hf Hf O Hf Hf O O O Hf O O Hf O O O O O Hf O O O O O O Hf O O Hf O O O O Hf O O Sn O O O Sn Sn O Sn Sn O O Sn Sn O O O Sn O O O O O O O Sn O Sn O O O O Sn O Sn", "tags": "000000101001100110010111001110000001011111110011010100101011101010111111111211222211112211212122112222211112221211221211111121212122122122112222111111111111111111111111111111111111", "positions_angstrom": [[5.554, 1.892, 6.314], [6.562, 4.452, 5.806], [10.26, 9.547, 7.751], [0.335, 1.472, 8.87], [4.855, 10.169, 7.678], [3.696, 0.195, 5.338], [8.928, 10.048, 9.82], [0.95, 10.071, 5.425], [6.268, 1.719, 13.799], [6.982, 8.707, 7.779], [5.445, 3.518, 6.608], [6.383, 10.184, 12.297], [7.477, 2.023, 11.504], [2.313, 3.588, 6.242], [0.058, 5.784, 8.017], [3.415, 7.38, 9.672], [1.061, 4.191, 13.054], [0.138, 5.9, 6.402], [1.889, 1.726, 8.474], [6.292, 8.898, 11.325], [4.656, 7.613, 8.584], [1.991, 7.021, 9.021], [1.1, 5.483, 14.045], [8.039, 3.863, 9.788], [2.177, 0.62, 5.798], [10.296, 10.442, 9.08], [5.336, 5.195, 12.73], [0.614, 6.62, 16.981], [8.056, 4.514, 12.446], [8.821, 9.131, 5.721], [3.919, 3.954, 6.15], [5.776, 3.847, 8.198], [0.394, 7.495, 6.053], [2.238, 0.575, 7.406], [6.264, 9.827, 5.538], [6.216, 1.317, 12.238], [7.304, 8.705, 6.166], [3.276, 1.77, 11.088], [0.559, 6.372, 9.43], [2.695, 0.477, 11.842], [9.984, 3.052, 11.341], [6.234, 5.612, 10.19], [3.203, 8.732, 10.531], [0.886, 3.864, 11.449], [7.601, 5.665, 6.248], [6.919, 4.729, 9.002], [7.394, 2.201, 14.867], [4.824, 1.894, 11.573], [7.612, 5.646, 7.871], [3.787, 6.156, 10.686], [9.173, 5.46, 5.802], [3.508, 7.724, 20.066], [2.057, 3.175, 7.789], [10.387, 9.056, 6.209], [0.918, 9.876, 10.159], [5.102, 0.3, 6.194], [5.255, 6.098, 11.384], [5.566, 8.991, 8.544], [0.792, 5.19, 10.532], [2.059, 9.596, 11.283], [8.364, 3.38, 11.32], [7.103, 7.134, 5.711], [5.466, 7.645, 11.938], [1.957, 2.213, 5.376], [9.081, 8.654, 10.692], [1.336, 4.87, 5.892], [5.705, 9.594, 10.003], [7.592, 8.081, 10.825], [2.261, 3.04, 11.253], [10.025, 7.47, 10.061], [3.109, 1.516, 9.508], [6.47, 9.149, 17.084], [3.486, 6.31, 21.691], [10.485, 2.951, 20.28], [10.408, 8.01, 20.297], [1.746, 7.969, 24.255], [3.72, 6.555, 17.097], [8.683, 7.653, 22.106], [8.746, 6.604, 25.731], [10.496, 5.304, 25.36], [5.248, 2.72, 24.258], [5.248, 6.601, 25.727], [10.57, 6.401, 21.61], [8.698, 2.389, 22.084], [1.904, 3.75, 20.335], [7.179, 0.403, 17.842], [6.994, 10.553, 25.357], [6.999, 5.308, 25.358], [8.849, 2.334, 14.102], [7.026, 1.05, 21.662], [6.995, 9.08, 23.965], [8.964, 5.213, 21.344], [1.745, 2.718, 24.259], [1.805, 7.728, 22.034], [1.745, 9.409, 25.78], [8.744, 1.351, 25.734], [1.699, 9.119, 20.381], [10.494, 1.29, 21.61], [10.494, 10.555, 25.358], [3.497, 3.83, 23.974], [10.496, 3.83, 23.972], [8.743, 9.41, 25.777], [5.25, 4.161, 25.784], [8.907, 4.522, 18.342], [8.843, 10.438, 21.539], [6.905, 7.669, 20.146], [5.188, 2.418, 22.227], [5.243, 1.351, 25.73], [10.496, 9.08, 23.968], [3.496, 9.082, 23.968], [1.727, 5.151, 21.941], [8.746, 7.968, 24.253], [10.446, 8.484, 13.698], [8.244, 6.01, 15.185], [5.245, 7.969, 24.253], [3.497, 5.304, 25.36], [1.829, 2.473, 22.032], [1.747, 6.6, 25.728], [5.238, 5.221, 22.106], [7.069, 6.261, 21.632], [1.594, 8.601, 18.34], [5.503, 1.352, 18.178], [10.294, 8.63, 17.08], [0.537, 10.625, 16.916], [8.747, 4.161, 25.784], [6.804, 10.167, 19.968], [10.493, 6.552, 23.772], [1.565, 8.859, 12.619], [8.746, 2.718, 24.26], [1.877, 2.439, 18.584], [1.746, 4.158, 25.788], [3.489, 1.303, 23.773], [8.642, 1.708, 18.856], [3.496, 6.553, 23.774], [10.492, 1.302, 23.775], [3.503, 1.041, 21.748], [5.246, 9.409, 25.781], [6.993, 1.303, 23.774], [8.476, 3.594, 19.959], [5.2, 10.402, 21.887], [1.743, 1.35, 25.732], [6.998, 6.553, 23.77], [6.999, 3.831, 23.971], [3.495, 10.556, 25.358], [6.795, 4.914, 20.107], [3.726, 2.437, 20.186], [5.22, 8.924, 20.453], [1.269, 1.179, 14.265], [2.584, 6.016, 14.358], [6.747, 2.447, 20.285], [0.102, 2.596, 14.888], [2.192, 6.692, 18.271], [6.865, 3.682, 15.316], [8.571, 8.898, 20.244], [3.833, 7.268, 15.246], [1.796, 10.43, 21.95], [1.16, 5.59, 19.56], [6.887, 5.104, 13.96], [5.252, 3.774, 20.677], [10.181, 2.85, 16.775], [3.284, 1.133, 16.479], [8.704, 7.156, 17.444], [3.587, 1.327, 18.378], [10.842, 4.649, 15.27], [7.582, 1.211, 16.111], [8.957, 9.593, 18.38], [0.534, 10.811, 19.863], [1.099, 8.725, 15.4], [3.511, 10.307, 19.836], [5.195, 7.7, 22.092], [2.185, 10.391, 15.496], [3.748, 9.184, 15.044], [10.543, 1.538, 18.239], [0.068, 6.574, 13.52], [3.654, 4.937, 20.082], [9.036, 8.733, 15.321], [5.813, 6.839, 15.016], [7.383, 7.771, 16.038], [9.392, 9.095, 12.199], [9.526, 5.378, 16.742]]}, "run_times": ["melt and quench of 2 cells with the learned potential PET-MAD, 64 runs (180 atoms): 2,368 to 6,278 s each on 4 vCPUs (AMD EPYC, Intel Xeon).", "r²SCAN relaxation, 126 runs (180 atoms): 95 to 953 s each on 16 vCPUs (AMD EPYC, Intel Xeon).", "HSE06 single point, 4 runs (180 atoms): 495 to 912 s each on 16 vCPUs (AMD EPYC, Intel Xeon)."]}